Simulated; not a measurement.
{"formula": "Ag3(SeO4)F", "space_group": "P-43m", "property": "Pockels effect", "method": {"name": "r²SCAN perturbation theory for χ⁽²⁾, the Raman tensors, the Born charges and the vibrations at Γ, in a clamped cell at 0 K and at low optical frequency", "program": "The DFT code, with our own scripts for combining those by Veithen, Gonze and Ghosez's formula", "known_error": "In our tests on three crystals whose gaps in r²SCAN are under 1.5 eV, CdSe's r was 0.9 times the measured one, GaAs's 1.4 times, and CuCl's had the wrong sign."}, "notes": ["r is in Voigt's notation, with x, y and z along a, b and c. Symmetry gives the entries that aren't listed, and all change sign in the inverted crystal.", "Each largest value is over all polarisations of the light and directions of the field. The field's sense, which isn't given, is the one that makes r positive, and its parts' signs follow that.", "A field E changes the refractive index n by −n³rE/2.", "A direction in square brackets is a lattice vector's.", "The remaining notes are on the crystal's structure and ground state.", "r²SCAN puts Cu's and Ag's filled d levels too high, so such a compound's gap is typically 0.8 to 1.5 eV too narrow, and can close."], "values": {"largest_r_pm_per_V": 0.66, "largest_n3r_pm_per_V": 5.26, "largest_n3r_over_the_permittivity_along_the_field_pm_per_V": 0.57, "of_the_largest_r": {"light_polarised": "along [111]", "field": "along [111]", "electrons_part_pm_per_V": 2.67, "ions_part_pm_per_V": -2.01, "clamped_permittivity_along_the_field": 9.21, "vibrations_that_give_most": [{"frequency_cm-1": 378, "part_pm_per_V": -1.67, "kinetic_energy": "77% on O and 23% on Se"}, {"frequency_cm-1": 127, "part_pm_per_V": -1.32, "kinetic_energy": "38% on Ag, 31% on Se and 26% on O"}, {"frequency_cm-1": 813, "part_pm_per_V": 0.59, "kinetic_energy": "79% on O and 21% on Se"}]}, "r_pm_per_V": {"r41": 0.57}, "electrons_parts_pm_per_V": {"r41": 2.31}, "ions_parts_pm_per_V": {"r41": -1.74}, "refractive_index": 1.998}, "structure": {"cell": {"a": 5.101}, "sites": [["Ag", "3c", 0, 0.5, 0.5], ["Se", "1a", 0, 0, 0], ["O", "4e", 0.1874, 0.1874, 0.1874], ["F", "1b", 0.5, 0.5, 0.5]], "relaxed_in": "r²SCAN", "starting_structure": "a calculated one, made by putting other elements into a structure from the Materials Project or the Crystallography Open Database and relaxing it with the learned potential PET-OMat"}, "ground_state": {"method": "r²SCAN", "program": "dft", "energy_above_hull_meV_per_atom": 18, "magnetic_order": "none"}, "notes_on_the_results": {"notes": ["The electrons' response keeps r²SCAN's own gap, which is about 0.7 eV on its k-mesh, though a mesh can miss the band edges. The cell is clamped, as above its acoustic resonances, so the part that a piezoelectric strain adds is left out.", "The product n³r is largest for about the same light and field as r.", "The ratio of n³r to the clamped permittivity along the field is largest for about the same light and field as r."]}, "run_times": {"this_property": ["r²SCAN DFPT Raman tensors and χ⁽²⁾ with their ground state (9 atoms, 5×5×5 k-mesh, further k-points of its own for the field's response): 62 s on 16 vCPUs (AMD EPYC).", "r²SCAN DFPT Γ-point phonons, permittivity and Born charges with their ground state (9 atoms, 108 k-points, further k-points of its own for the field's response): 62 s on 4 vCPUs (Intel Xeon).", "Together these used 21 vCPU-minutes."]}}